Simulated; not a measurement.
{"formula": "Ba3SrBi2O9", "space_group": "P-3m1", "property": "elastic stiffness", "method": {"name": "r²SCAN, from the stresses under strains of about 1% with the atoms relaxed, at 0 K", "program": "dft", "known_error": "In our tests of r²SCAN on semiconductors and insulators without moments, the bulk modulus was typically 6% from the measured one (167 crystals), and the shear modulus 4%, mostly too high (57)."}, "notes": ["The constants are the independent ones, in Voigt's notation, with x along a and y in the plane of a and b.", "The first three moduli are a polycrystal's, as Hill's means of Reuss's and Voigt's bounds, and they give the sound speeds and the Debye temperature. The hydrostatic bulk modulus is a single crystal's, in the limit of zero pressure. The minimum conductivity is Cahill's estimate of what vibrations alone would carry in the same solid fully disordered, at high temperature, and isn't the crystal's.", "An elastically stable crystal can still have unstable vibrations.", "The values leave out spin–orbit coupling."], "caution": "The crystal's structure or ground state is in some doubt; see the notes after the results.", "values": {"bulk_modulus_GPa": 99.1, "shear_modulus_GPa": 49.7, "young_modulus_GPa": 128, "poisson_ratio": 0.29, "elastically_stable": true, "elastic_constants_GPa": {"C11": 176, "C12": 65.3, "C13": 70.6, "C33": 134, "C44": 55.9, "C14": -16.2}, "density_g_per_cm3": 7.07, "hydrostatic_bulk_modulus_GPa": 98.5, "bulk_modulus_bounds_GPa": [98.5, 99.8], "shear_modulus_bounds_GPa": [47.4, 52.0], "universal_anisotropy_index": 0.5, "bulk_over_shear_modulus": 1.99, "young_moduli_along_x_y_z_GPa": [126, 126, 92.5], "linear_compressibilities_along_x_y_z_per_TPa": [2.84, 2.84, 4.48], "longitudinal_sound_speed_km_per_s": 4.84, "transverse_sound_speed_km_per_s": 2.65, "mean_sound_speed_km_per_s": 2.96, "debye_temperature_K": 345, "minimum_lattice_thermal_conductivity_W_per_m_K": 0.87}, "structure": {"cell": {"a": 6.138, "c": 7.64}, "sites": [["Ba", "1a", 0, 0, 0], ["Ba", "2d", "1/3", "2/3", 0.3271], ["Sr", "1b", 0, 0, 0.5], ["Bi", "2d", "1/3", "2/3", 0.8348], ["O", "3e", 0.5, 0, 0], ["O", "6i", 0.1734, 0.8266, 0.6898]], "relaxed_in": "r²SCAN", "starting_structure": "a calculated one from the Alexandria database"}, "ground_state": {"method": "r²SCAN", "program": "dft", "energy_above_hull_meV_per_atom": 13, "magnetic_order": "none"}, "notes_on_the_results": {"notes": ["The remaining notes are on the crystal's structure and ground state.", "The crystal lies 13 meV per atom above another structure of this formula, one from our own calculations in space group C2.", "At its size, the gap in r²SCAN is typically 20 to 40% too narrow, by our tests, and can be under half the real one."]}, "run_times": {"this_property": ["r²SCAN relaxation in a fixed cell for the elastic constants, 5 runs (15 atoms, 288 k-points): from 9 s (1 step) to 46 s (6 steps) on 16 vCPUs (AMD EPYC), summing to 2.5 min.", "r²SCAN single point for the elastic constants (15 atoms, 288 k-points): 24 s on 4 vCPUs (AMD EPYC).", "Together these used 41 vCPU-minutes."]}}